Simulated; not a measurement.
{"title": "Dissociative adsorption, on Mo(110), with half a layer of O in threefold hollows (2×1): N₂H₄ dissociates at a bond to H", "sort": "dissociative adsorption", "process": "Steps of this sort occur in chemical vapour and atomic layer deposition. These molecules and this surface are one of many combinations that were calculated for comparison, and need not be a working process.", "equation": "N₂H₄ → NHNH₂* + H*", "notation": "A star marks what is bound to the surface.", "surface": "Mo(110), with half a layer of O in threefold hollows (2×1)", "molecules": ["N₂H₄, hydrazine"], "series": [{"series": "on several surfaces: N₂H₄ dissociates at a bond to H", "what_changes": "the surface", "here": "Mo(110), with half a layer of O in threefold hollows (2×1)"}, {"series": "on Mo(110), with half a layer of O in threefold hollows (2×1): HY dissociates at a bond to H", "what_changes": "the molecule HY", "here": "N₂H₄"}], "method": {"slab": "The slab was cut from the bulk crystal, with 4 atomic layers. The lowest 2 are held at the bulk's places. The cell has r²SCAN+rVV10's own lattice constants. The pattern of O is borrowed from W(110). For this record DFT relaxed all but the 32 held atoms of the slab's 72 (Mo₆₄O₈), in a periodic cell of 10.89 by 10.89 Å at 109° (1.12 nm²) that is 22.5 Å high.", "dft": "Plane-wave PAW DFT in our DFT code, with a cutoff of 540 eV (around which the plane waves fade out), a 3×3 mesh of k-points centred on Γ, Gaussian smearing of 0.2 eV and a dipole correction. Each gas is one molecule in a box, at the same cutoff. Structures were converged on r²SCAN+rVV10's own forces, to 0.03 eV/Å unless a doubt says otherwise, by our optimiser, in which a learned potential only chooses the next point. Each energy is then a single point with a search for lower electronic states, magnetic ones included. The values in rev-vdW-DF2 and RPBE are such single points on r²SCAN+rVV10's structures, and not those methods' own minima or saddles. RPBE has no dispersion term, so can put a state that dispersion binds, as it does a large adsorbed molecule, far too high.", "search": "Paths were searched with the potential PET-MAD (PET-MAD-S 1.6, learned from r²SCAN without spin), with D3(BJ) added. From 8 choices of reacting atoms it relaxed 206 poses with the bonds half made, tried to climb from 32 of them to saddles, and drove the bonds from 20 other starts, and found 44 paths, repeats included. The choices were of these sorts: with the molecule's H brought to an O atom bonded to three Mo, and its N to a Mo atom bonded to ten Mo and one O; with the molecule's H brought to an O atom bonded to three Mo, and its N to a Mo atom bonded to ten Mo and two O; over one Mo atom; with the molecule's H brought to a Mo atom bonded to ten Mo and one O, and its N to a Mo atom bonded to ten Mo and one O; with the molecule's H brought to a Mo atom bonded to ten Mo and two O, and its N to a Mo atom bonded to ten Mo and one O; with the molecule's H brought to a Mo atom bonded to ten Mo and one O, and its N to a Mo atom bonded to ten Mo and two O. A second learned potential made 179 further searches for saddles and relaxed 200 poses of the adsorbed gas. The path that is given began as the second potential's proposal. 10 of the lowest paths were then tried in DFT. The record gives one that runs downhill from the gas if there is one, and otherwise the lowest, preferring those without side reactions. Each saddle has a negative curvature in DFT, and was followed down on both sides. A lower path, or another reaction altogether, may exist. Any barrier between the gas and the path's start wasn't searched for in DFT.", "zero_point_terms": "They are harmonic, from the vibrations of 11 atoms at and around the reacting bonds, with all the others held. Each is for r²SCAN+rVV10's own states, and needn't suit a method whose value is between others.", "warnings": "The optimiser's points go through the program's interface for dynamics, which can warn of a trajectory's energy whenever the search jumps to an unrelated structure. A real change of electronic state at a given structure shows against its single point, and is then listed as a doubt."}, "known_errors": ["This sort of step missed our check against measurements. Against 10 barriers from the gas to the dissociation of H₂, CH₄ and NH₃ on elemental metals, derived from experiments, r²SCAN+rVV10 was off by 0.34 eV on average (55% of their mean size), and too low in 9. Of 24 differences over 0.3 eV between those cases, r²SCAN+rVV10 had the right sign in 24, and was off by 0.26 eV (35%) on average. Most of the references are for a rigid face, where ours relaxes. That of H₂ on Ru is on the way in from the gas, where ours is a later saddle. No precursor was checked.", "In 97 random steps of this kind, searched with one potential, a second search with twice the tries found a path more than 0.1 eV lower, or one with no barrier, in 16, where barriers averaged 0.9 eV. Three slower ones hadn't ended, and neither search can find a mechanism that wasn't among its routes.", "On our structures, mostly of non-metals, VASP's single points repeated 133 of r²SCAN+rVV10's barriers to 0.008 eV on average (1% of their mean size), and 159 reaction energies to 0.012 eV (1%). A finer k-mesh moved such values by under 0.01 eV on average (under 1%), and by 0.17 eV at most.", "Energies are electronic ones, extrapolated to no smearing, with no zero-point, thermal or entropy terms and no spin–orbit coupling. They hold for this slab and coverage, and the slab's size wasn't varied for this case."], "reacting_bonds": {"site_and_mechanism": "with the molecule's H brought to an O atom bonded to three Mo, and its N to a Mo atom bonded to ten Mo and two O", "bonds_to_break": ["H75–N73"], "pairs_that_the_search_drew_together": ["H75–O65", "N73–Mo61"]}, "outcome": "One saddle was found on the path.", "values": [{"quantity": "barrier", "definition": "The energy of the saddle less that of the path's start.", "eV": {"r²SCAN+rVV10": 0.64, "rev-vdW-DF2": 0.61, "RPBE": 0.64}, "agreement": "The slab's 2 methods with dispersion span 0.03 eV, or 5% of r²SCAN+rVV10's value.", "zero_point_term_to_add_eV": {"r²SCAN+rVV10": -0.16}}, {"quantity": "saddle's energy from the gas", "definition": "The energy of the saddle less that of the reactants apart. It's negative where the saddle lies below the gas's level.", "eV": {"r²SCAN+rVV10": -1.08, "rev-vdW-DF2": -0.96, "RPBE": 0.07}, "agreement": "The slab's 2 methods with dispersion agree on the sign, and span 0.12 eV, or 11% of r²SCAN+rVV10's value. RPBE, without dispersion, has the opposite sign to r²SCAN+rVV10.", "zero_point_term_to_add_eV": {"r²SCAN+rVV10": -0.06}}, {"quantity": "reverse barrier", "definition": "The energy of the saddle less that of the path's end.", "eV": {"r²SCAN+rVV10": 0.77, "rev-vdW-DF2": 0.7, "RPBE": 0.63}, "agreement": "The slab's 2 methods with dispersion span 0.07 eV, or 9% of r²SCAN+rVV10's value.", "zero_point_term_to_add_eV": {"r²SCAN+rVV10": -0.11}}, {"quantity": "adsorption energy", "definition": "The energy of the path's start less that of the reactants apart. It's negative where the gas binds, before it reacts. Only places near the reacting sites were searched.", "eV": {"r²SCAN+rVV10": -1.72, "rev-vdW-DF2": -1.58, "RPBE": -0.58}, "agreement": "The slab's 2 methods with dispersion agree on the sign, and span 0.14 eV, or 8% of r²SCAN+rVV10's value. RPBE, without dispersion, has the same sign as r²SCAN+rVV10.", "zero_point_term_to_add_eV": {"r²SCAN+rVV10": 0.1}}, {"quantity": "reaction energy", "definition": "The energy of the path's end less that of the reactants apart. It's negative where the step releases energy. The product is the minimum in which this path ends, and may not be the lowest.", "eV": {"r²SCAN+rVV10": -1.85, "rev-vdW-DF2": -1.66, "RPBE": -0.56}, "agreement": "The slab's 2 methods with dispersion agree on the sign, and span 0.19 eV, or 10% of r²SCAN+rVV10's value. RPBE, without dispersion, has the same sign as r²SCAN+rVV10.", "zero_point_term_to_add_eV": {"r²SCAN+rVV10": 0.06}}, {"quantity": "reaction energy to the lowest product found", "definition": "The same equation's energy, to the lowest product of a separate search over sites and conformers, which a learned potential proposed and DFT relaxed. No path to that product was calculated. This case's series take this value. Its route or site, before it relaxed: with the molecule's H brought to a Mo atom bonded to ten Mo and one O, and its N to a Mo atom bonded to ten Mo and two O. In it N73 is bonded to H76, N74, Mo49 and Mo61; H75 is bonded to Mo52, Mo64 and Mo49.", "eV": {"r²SCAN+rVV10": -2.62, "rev-vdW-DF2": -2.41, "RPBE": -1.27}, "agreement": "The slab's 2 methods with dispersion agree on the sign, and span 0.21 eV, or 8% of r²SCAN+rVV10's value. RPBE, without dispersion, has the same sign as r²SCAN+rVV10."}], "rate_constants": {"about": "log₁₀ of rates in s⁻¹ over one saddle at one site, by harmonic transition-state theory. Each takes its method's energies, and r²SCAN+rVV10's quantum vibrations of the atoms that the zero-point terms cover, with those under 50 cm⁻¹ raised to that. The spread is that of the methods with dispersion. It isn't the whole error, since tunnelling, other paths, anharmonic motion and the other atoms' entropy are left out. None is given where a barrier is too low for the theory, or from a molecule that the method binds by under 3kT. They haven't been checked against measurements, and aren't rates of growth or etching.", "tables": [{"of": "From the path's start over the saddle. The molecule can desorb instead, so this doesn't rank gases by how readily they react.", "rates": [{"celsius": 100, "log10_per_second": {"r²SCAN+rVV10": 6.3, "rev-vdW-DF2": 6.6, "RPBE": 6.2}, "spread_in_decades": 0.3}, {"celsius": 200, "log10_per_second": {"r²SCAN+rVV10": 7.7, "rev-vdW-DF2": 7.9, "RPBE": 7.6}, "spread_in_decades": 0.2}, {"celsius": 300, "log10_per_second": {"r²SCAN+rVV10": 8.6, "rev-vdW-DF2": 8.8, "RPBE": 8.6}, "spread_in_decades": 0.2}, {"celsius": 400, "log10_per_second": {"r²SCAN+rVV10": 9.3, "rev-vdW-DF2": 9.4, "RPBE": 9.2}, "spread_in_decades": 0.1}]}, {"of": "Backwards from the path's end over the saddle.", "rates": [{"celsius": 100, "log10_per_second": {"r²SCAN+rVV10": 4.1, "rev-vdW-DF2": 5.0, "RPBE": 5.9}, "spread_in_decades": 0.9}, {"celsius": 200, "log10_per_second": {"r²SCAN+rVV10": 6.0, "rev-vdW-DF2": 6.7, "RPBE": 7.5}, "spread_in_decades": 0.7}, {"celsius": 300, "log10_per_second": {"r²SCAN+rVV10": 7.3, "rev-vdW-DF2": 7.8, "RPBE": 8.4}, "spread_in_decades": 0.5}, {"celsius": 400, "log10_per_second": {"r²SCAN+rVV10": 8.1, "rev-vdW-DF2": 8.6, "RPBE": 9.1}, "spread_in_decades": 0.5}]}]}, "states": {"about": "All of these are r²SCAN+rVV10's, unless a key names another method. An atom's number is its place in the cell, and a bonded neighbour is any atom within about 1.3 times the sum of the covalent radii, which at a saddle can be a mere contact. Energies count from the surface before the step, with any arriving gas far away. An imaginary wavenumber is from DFT's curvature along a direction that the optimiser's model gave, so its size is a lower limit. Stiff vibrations are the harmonic ones above 1300 cm⁻¹, of the atoms around the reacting bonds alone. Where a molecule has no bound empty level, its LUMO is a state of its box. A d band's centre is taken from 10 eV below the Fermi level to 5 eV above. The dipole is the whole cell's, and is positive where its positive end is on top.", "in_order": [{"state": "the surface before the step", "is": "a minimum", "bonded_neighbours_Å": {"Mo61": "O72 2.04, O69 2.05, 10 Mo at 2.60 to 3.17", "O65": "Mo49 2.02, Mo54 2.04, Mo53 2.05"}, "bader_charges_e": {"Mo61": 0.62, "O65": -1.09}, "work_function_eV": 5.17, "d_band_centres_from_the_fermi_level_eV": {"Mo61": -0.45}, "dipole_e_Å": -0.25}, {"state": "the arriving gas", "is": "a molecule of N₂H₄", "lengths_Å": {"H75–N73": 1.02}, "stiff_vibrations_per_cm": [1304, 1337, 1673, 1687, 3441, 3454, 3547, 3553], "bonded_neighbours_Å": {"N73": "H76 1.01, H75 1.02, N74 1.43", "H75": "N73 1.02"}, "bader_charges_e": {"N73": -0.69, "H75": 0.33}, "homo_lumo_gap_eV": {"r²SCAN+rVV10": 5.77}}, {"state": "the path's start", "is": "a minimum", "energy_eV": -1.72, "lengths_Å": {"H75–N73": 1.02, "H75–O65": 2.51, "N73–Mo61": 2.93}, "stiff_vibrations_per_cm": [1386, 1600, 1619, 3375, 3383, 3467, 3496], "bonded_neighbours_Å": {"Mo61": "O69 2.04, O72 2.06, 10 Mo at 2.61 to 3.17", "O65": "Mo53 2.03, Mo54 2.04, Mo49 2.11", "N73": "H75 1.02, H76 1.02, N74 1.45, Mo49 2.31", "H75": "N73 1.02"}, "bader_charges_e": {"Mo61": 0.6, "O65": -1.13, "N73": -0.77, "H75": 0.42, "sum over the atoms from the gas": 0.18}, "work_function_eV": 3.86, "dipole_e_Å": 0.56, "other_bonds_since_the_reactants": "Mo49–N73 and Mo50–N74 formed"}, {"state": "the saddle", "is": "a saddle", "energy_eV": -1.08, "lengths_Å": {"H75–N73": 1.43, "H75–O65": 1.12, "N73–Mo61": 2.87}, "imaginary_wavenumber_per_cm": 734, "stiff_vibrations_per_cm": [1353, 1367, 1604, 1619, 3380, 3465, 3475], "bonded_neighbours_Å": {"Mo61": "O69 2.03, O72 2.06, 10 Mo at 2.58 to 3.17", "O65": "H75 1.12, Mo53 2.06, Mo54 2.09, Mo49 2.29", "N73": "H76 1.02, N74 1.45, Mo49 2.21", "H75": "O65 1.12"}, "bader_charges_e": {"Mo61": 0.69, "O65": -1.21, "N73": -0.86, "H75": 0.59, "sum over the atoms from the gas": 0.17}, "work_function_eV": 4.21, "dipole_e_Å": 0.35, "other_bonds_since_the_reactants": "Mo49–N73 and Mo50–N74 formed"}, {"state": "the path's end", "is": "a minimum", "energy_eV": -1.85, "lengths_Å": {"H75–N73": 3.06, "H75–O65": 0.96, "N73–Mo61": 2.16}, "stiff_vibrations_per_cm": [1351, 1618, 3372, 3409, 3461, 3772], "bonded_neighbours_Å": {"Mo61": "O69 2.05, O72 2.10, N73 2.16, 10 Mo at 2.60 to 3.17", "O65": "H75 0.96, Mo53 2.11, Mo54 2.20, Mo49 2.23", "N73": "H76 1.02, N74 1.43, Mo49 2.12, Mo61 2.16", "H75": "O65 0.96"}, "bader_charges_e": {"Mo61": 0.85, "O65": -1.23, "N73": -0.83, "H75": 0.6, "sum over the atoms from the gas": 0.2}, "work_function_eV": 3.9, "dipole_e_Å": 0.54, "other_bonds_since_the_reactants": "Mo49–N73 and Mo50–N74 formed"}]}, "structures": {"about": "Positions in Å of the reacting groups and the atoms that hold them, with the vacuum along +z. The slab is periodic in its plane, so two bonded atoms may be printed a cell apart. The minima and saddles are r²SCAN+rVV10's.", "the path's start": "Mo49 3.50 5.12 12.74; Mo50 2.56 7.75 12.72; Mo53 6.36 5.11 12.70; Mo54 5.45 7.67 12.67; Mo61 0.86 5.08 12.61; O65 5.01 6.07 13.87; N73 2.68 5.46 14.87; N74 2.55 6.91 14.90; H75 3.38 5.15 15.54; H76 1.78 5.04 15.12; H77 3.44 7.30 15.19; H78 1.82 7.19 15.56", "the saddle": "Mo49 3.47 5.14 12.67; Mo50 2.57 7.77 12.71; Mo53 6.38 5.09 12.71; Mo54 5.45 7.68 12.68; Mo61 0.90 5.08 12.66; O65 5.10 6.09 13.98; N73 2.81 5.66 14.72; N74 2.25 6.98 14.84; H75 4.22 5.88 14.64; H76 2.42 5.02 15.40; H77 2.78 7.55 15.50; H78 1.28 6.93 15.14", "the path's end": "Mo49 3.51 5.12 12.73; Mo50 2.58 7.78 12.70; Mo53 6.38 5.10 12.68; Mo54 5.45 7.68 12.67; Mo61 0.91 5.12 12.72; O65 5.07 6.02 14.05; N73 2.24 5.48 14.39; N74 2.21 6.86 14.77; H75 5.21 5.90 15.00; H76 2.13 4.86 15.19; H77 3.00 7.12 15.37; H78 1.34 7.09 15.25"}, "run_times": ["search for the step's paths with the learned potential PET-MAD and D3(BJ) (78 atoms): 1,453 s on 16 vCPUs (AMD EPYC).", "first guesses at the step's saddles with the learned potential PET-MAD and D3(BJ) (78 atoms): 251 s on 16 vCPUs (AMD EPYC).", "searches for saddles and their ends with a learned potential, and not DFT, 3 runs (78 atoms): 27 to 123 s each on one shared H100.", "turning groups about their bonds, with no energies: 2 s on 4 vCPUs (AMD EPYC).", "relaxations with a learned potential, and not DFT, 2 runs (78 atoms): 26 to 40 s each on one shared H100.", "checks of the proposed structures with the learned potential PET-MAD and D3(BJ), 2 runs (78 atoms): 19 to 103 s each on 8 vCPUs (AMD EPYC).", "r²SCAN+rVV10 relaxation in our DFT code, with the learned potential PET-MAD choosing the steps, 7 runs (72 to 78 atoms): 130 to 535 s each on 16 vCPUs (AMD EPYC, Intel Xeon, Intel Xeon 6975P-C).", "r²SCAN+rVV10 single point in our DFT code, with a search for lower electronic states, 10 runs (72 to 78 atoms): 568 to 1,326 s each on 16 vCPUs (AMD EPYC, Intel Xeon, Intel Xeon 6975P-C).", "r²SCAN+rVV10 relaxation of a molecule in our DFT code, with the learned potential PET-MAD choosing the steps (6 atoms): 19 s on 8 vCPUs (AMD EPYC).", "r²SCAN+rVV10 single point of a molecule in our DFT code, with a search for lower electronic states (6 atoms): 15 s on 8 vCPUs (AMD EPYC).", "r²SCAN+rVV10 search for saddles and their ends in our DFT code, with the learned potential PET-MAD choosing the steps (78 atoms): 3,372 s on 16 vCPUs (AMD EPYC).", "search for the lowest product with the learned potential PET-MAD and D3(BJ) (78 atoms): 228 s on 16 vCPUs (Intel Xeon).", "rev-vdW-DF2 single point in our DFT code, with a search for lower electronic states, 2 runs (72 to 78 atoms): 599 to 1,421 s each on 16 vCPUs (Intel Xeon).", "RPBE single point in our DFT code, with a search for lower electronic states, 2 runs (72 to 78 atoms): 362 to 637 s each on 16 vCPUs (Intel Xeon).", "rev-vdW-DF2 single point of a molecule in our DFT code, with a search for lower electronic states (6 atoms): 17 s on 8 vCPUs (AMD EPYC).", "RPBE single point of a molecule in our DFT code, with a search for lower electronic states (6 atoms): 12 s on 8 vCPUs (AMD EPYC).", "rev-vdW-DF2 single points on 3 structures in our DFT code, with a search for lower electronic states (78 atoms): 911 s on 16 vCPUs (AMD EPYC).", "RPBE single points on 3 structures in our DFT code, with a search for lower electronic states (78 atoms): 3,329 s on 16 vCPUs (Intel Xeon).", "r²SCAN+rVV10 force constants by finite differences in our DFT code, 4 runs (72 to 78 atoms): 2,038 to 5,113 s each on 16 vCPUs (AMD EPYC, AMD EPYC 9755, Intel Xeon, Intel Xeon 6975P-C).", "r²SCAN+rVV10 force constants by finite differences in our DFT code (6 atoms): 100 s on 8 vCPUs (AMD EPYC)."]}